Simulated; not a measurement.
{"formula": "AgMg2InSe4", "space_group": "I-42m", "property": "point defect", "of": {"defect": "N on Se's site"}, "method": {"name": "r²SCAN+rVV10 supercell at one k-point, searched from several starting structures in PBEsol, corrected for its size, and set against HSE06's band edges", "program": "VASP 6.6.1, with our DFT code for the band edges and the permittivity, and pydefect 0.10.1 for the correction", "known_error": "Twenty-four acceptors' levels were 0.26 eV from measured ones on average, and mostly too deep, and localised holes were up to 0.8 eV too deep; formation energies were 0.5 eV off for Schottky and Frenkel pairs, nearly all in halides, and a like calculation of neutral oxygen vacancies was 0.8 eV off."}, "notes": ["Charges from +3 to −1 were calculated, in a supercell of 48 atoms whose images lie 11.2 Å apart. There, at one mean-value k-point, away from Γ, VASP relaxed 14 defect structures with PBEsol, and then, with r²SCAN+rVV10, the best at each charge that the defect held. A relaxation stops, often at its first step in the second functional, once it is predicted to gain under 4 meV more in the first or 8 meV in the second, and that gain is counted. One that runs out of steps may have up to 50 meV left. The size correction (after Kumagai and Oba) uses a static permittivity of 8.0 to 8.3 by axis.", "N₂ is taken as no richer than at 1000 K and 1 bar, and all else is at 0 K.", "Only the nearest neighbours are listed, so longer bonds may be left out.", "The remaining notes are on the crystal's structure and ground state.", "r²SCAN+rVV10 puts Cu's and Ag's filled d levels too high, so such a compound's gap is typically 0.6 to 1.1 eV too narrow, and can close."], "caution": "Some of these results are doubtful; see the notes after them.", "values": {"host_band_gap_eV": 2.21, "stable_charges": [0, -1], "further_charges_may_be_stable": true, "transition_levels": [{"charges": "0/-1", "above_valence_band_eV": 0.65, "below_conduction_band_eV": 1.57, "kind": "hole localised at the defect"}], "formation_energy_with_fermi_level_at_valence_band_top_eV": {"+1": 3.93, "0": 3.56, "-1": 4.21}, "formation_energy_with_fermi_level_in_mid_gap_eV": 3.1, "growth_for_these_energies": {"favours_the_defect": "most", "chemical_potentials_from_elements_at_0_K_eV": {"N": -1.03, "Se": -0.54}, "in_equilibrium_with": ["the phases into which the crystal would decompose, in its place", "elemental Ag", "N₂ gas at 1000 K and 1 bar", "solid MgSe from the Materials Project", "solid MgIn₂Se₄ from the Materials Project"]}, "unpaired_electrons": {"0": 1, "-1": 0}, "capture_of_a_carrier": {"charge_before": 0, "captures": "electron", "zero_phonon_line_eV": 1.57, "relaxation_energy_eV": 0.29, "mean_phonon_energy_meV": 37, "huang_rhys_factor": 7.9, "classical_barrier_to_nonradiative_capture_eV": 1.37, "emission_peak_if_radiative_eV": 1.27, "emission_width_at_300_K_eV": 0.31}}, "structure": {"cell": {"a": 6.051, "c": 11.708}, "sites": [["Ag", "2a", 0, 0, 0], ["Mg", "4d", 0, 0.5, 0.25], ["In", "2b", 0, 0, 0.5], ["Se", "8i", 0.2457, 0.2457, 0.371]], "relaxed_in": "r²SCAN+rVV10", "starting_structure": "a calculated one from the Alexandria database"}, "ground_state": {"method": "r²SCAN+rVV10", "program": "our DFT code", "energy_above_hull_meV_per_atom": 17, "magnetic_order": "none"}, "notes_on_the_results": {"notes": ["Aligned by the mean electrostatic potential, HSE06's valence-band top lies 0.37 eV below r²SCAN+rVV10's, and its conduction-band bottom 0.17 eV above r²SCAN+rVV10's, whose gap is 1.68 eV with the supercell's settings. Unless it is said below, a deep level stays put while those edges move, so its depth changes by that edge's shift.", "At the level (0/−1) the hole is localised on and around one Ag (one with 1 N and 3 Se neighbours). Its energy is taken from the orbital that it empties, in the distorted cell with that orbital filled, since r²SCAN would spread it out, and moves with the valence-band top from r²SCAN to HSE06. It isn't known whether the defect can turn positive, since no starting structure put a second hole into the first one's distortion.", "At a charge of −1, it has 2 Mg at 2.01 Å, 1 In at 2.11 Å and 1 Ag at 2.24 Å, where Se had 2 Mg at 2.57 Å, 1 In at 2.59 Å and 1 Ag at 2.65 Å. At a charge of 0 the defect has the localised hole. 39% of its orbital is on one Ag, with 30% on one N and 13% in all on two Se nearby. The Ag's bond to N, of 2.24 Å, shortens by 0.06 Å, and its 3 bonds to Se, of 2.80 Å, change by between −0.11 and +0.02 Å. The Ag moves 0.20 Å relative to those neighbours.", "At a charge of +1 it or the atoms near it can rearrange, but the best such structure that was found misses being stable by 0.36 eV where it comes nearest: it has 1 Se at 2.00 Å, 2 Mg at 2.08 Å and 1 In at 2.19 Å, where Se had 2 Mg at 2.57 Å, 1 In at 2.59 Å and 1 Ag at 2.65 Å (of which 1 Ag is now 4.41 Å away), and lies 1.1 Å off the site, and one Se atom has moved 1.2 Å towards the defect's site.", "These energies put the crystal 17 meV per atom above its competing phases of other formulas, which is within the functional's error, so it is taken as level with them, which narrows the chemical potentials' range or fixes them.", "At a charge of 0 the defect can capture an electron from the conduction-band bottom, which frees 1.57 eV. The atoms then move, by 3.7 amu^½ Å in mass-weighted distance, and give 0.29 eV to phonons, so the emission peaks at 1.27 eV. Of that relaxation, 0.10 eV is the correction for the cell's size, mostly for the ions' polarisation beyond it. The motion and its forces are only those within the cell. By the forces that set off that motion, the phonons' mean energy is 37 meV, and so the Huang–Rhys factor is 7.9. That makes the band 0.25 eV wide at half its height in the cold, and 0.31 eV at 300 K. The two states' parabolas cross 1.4 eV up, which is the classical barrier to capture without light. Any error in HSE06's gap passes into these energies. Stiff modes rule the phonons' mean energy, so the Huang–Rhys factor is a lower bound. In our tests in GaN, this method's emission peaks were 0.15 to 0.9 eV too low.", "These further numbers aren't settled. A state at a charge of +2 isn't counted, since this method can't put a further, loosely held hole on the same footing as the trapped first one. If it is counted, then by r²SCAN+rVV10's own states, at +3, +2, +1, 0 and −1, without the trapped one, (+2/+1) lies 0.02 eV above the valence-band top."]}, "run_times": {"this_property": ["Our DFT code, r²SCAN single point, 2 runs (8 atoms): 8 s (75 k-points) and 13 s (200 k-points) on 4 vCPUs (AMD EPYC).", "Our DFT code, r²SCAN single point with band energies, 3 runs (8 atoms): from 8 s (75 k-points, bands at 3 k-points) to 15 s (75 k-points, bands at 49 k-points) on 4 vCPUs (AMD EPYC), summing to 34 s.", "Our DFT code, HSE06 single point (8 atoms, 75 k-points): 34 s on 16 vCPUs (AMD EPYC).", "Our DFT code, r²SCAN DFPT Γ-point phonons, permittivity and Born charges with their ground state (8 atoms, 75 k-points, further k-points of its own for the field's response): 42 s on 16 vCPUs (AMD EPYC).", "pydefect, finite-size charge corrections, 21 runs: 2 to 3 s each on 4 vCPUs, summing to 51 s.", "Its runs, timed or not, include those on the perfect crystal, and any on an element, but not those behind its hull of competing phases."]}}